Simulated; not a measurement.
{"formula": "CsClO2", "space_group": "Cmcm", "property": "elastic stiffness", "method": {"name": "r²SCAN, from the stresses under strains of about 1% with the atoms relaxed, at 0 K", "program": "dft", "known_error": "In our tests of r²SCAN on semiconductors and insulators without moments, the bulk modulus was typically 6% from the measured one (167 crystals), and the shear modulus 4%, mostly too high (57)."}, "notes": ["The constants are the independent ones, in Voigt's notation, with x along a and y in the plane of a and b.", "The first three moduli are a polycrystal's, as Hill's means of Reuss's and Voigt's bounds, and they give the sound speeds and the Debye temperature. The hydrostatic bulk modulus is a single crystal's, in the limit of zero pressure. The minimum conductivity is Cahill's estimate of what vibrations alone would carry in the same solid fully disordered, at high temperature, and isn't the crystal's.", "An elastically stable crystal can still have unstable vibrations.", "The remaining notes are on the crystal's structure and ground state.", "The gap in r²SCAN is typically 20 to 30% too narrow, by our tests."], "values": {"bulk_modulus_GPa": 17.2, "shear_modulus_GPa": 6.8, "young_modulus_GPa": 17.9, "poisson_ratio": 0.33, "elastically_stable": true, "elastic_constants_GPa": {"C11": 31.0, "C12": 13.3, "C13": 20.1, "C22": 19.5, "C23": 8.4, "C33": 32.4, "C44": 8.0, "C55": 5.2, "C66": 8.5}, "density_g_per_cm3": 3.6, "hydrostatic_bulk_modulus_GPa": 16.0, "bulk_modulus_bounds_GPa": [16.0, 18.5], "shear_modulus_bounds_GPa": [6.4, 7.1], "universal_anisotropy_index": 0.66, "bulk_over_shear_modulus": 2.55, "young_moduli_along_x_y_z_GPa": [14.8, 13.8, 19.4], "linear_compressibilities_along_x_y_z_per_TPa": [2.29, 41.7, 18.6], "longitudinal_sound_speed_km_per_s": 2.7, "transverse_sound_speed_km_per_s": 1.37, "mean_sound_speed_km_per_s": 1.54, "debye_temperature_K": 161, "minimum_lattice_thermal_conductivity_W_per_m_K": 0.37}, "structure": {"cell": {"a": 6.571, "b": 6.642, "c": 8.469}, "sites": [["Cs", "4a", 0, 0, 0], ["Cl", "4c", 0, 0.4667, 0.25], ["O", "8g", 0.1951, 0.3298, 0.25]], "relaxed_in": "r²SCAN", "starting_structure": "a calculated one from the Materials Project"}, "ground_state": {"method": "r²SCAN", "program": "dft", "energy_above_hull_meV_per_atom": 358, "magnetic_order": "none"}, "run_times": {"this_property": ["r²SCAN relaxation in a fixed cell for the elastic constants, 6 runs (8 atoms, 108 k-points): from 5 s (4 steps) to 12 s (5 steps) on 16 vCPUs (Intel Xeon), summing to 48 s.", "r²SCAN relaxation in a fixed cell for the elastic constants (8 atoms, 108 k-points, 1 step): 8 s on 4 vCPUs (Intel Xeon).", "Together these used 13 vCPU-minutes."]}}